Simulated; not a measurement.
{"formula": "LiLa2VO6", "space_group": "P-1", "property": "effective masses", "method": {"name": "r²SCAN without spin–orbit coupling or phonons, as the bare bands' conductivity masses, averaged over each edge's carriers at 300 K", "program": "The DFT code and BoltzTraP2 26.3.1"}, "notes": ["A carrier's mass is the harmonic mean over directions.", "The distance to the next band is the least at one k-point, among the states within 0.1 eV of the edge.", "Values are capped at 50 mₑ. A heavier mass is only rough, and the interpolation's noise can make it far too light.", "Coordinates of k are in the reciprocal axes of the conventional cell.", "The remaining notes are on the crystal's structure and ground state.", "In a chromate or an alkali metal's vanadate, the gap in r²SCAN can be too wide, as four were by 15 to 23% in our tests."], "caution": "Some of these results are doubtful; see the notes after them.", "structure": {"cell": {"a": 5.822, "b": 5.81, "c": 8.52, "alpha": 98.07, "beta": 100.77, "gamma": 92.75}, "sites": [["Li", "2i", 0.1648, 0.1644, 0.5003], ["La", "2i", 0.2098, 0.475, 0.8511], ["La", "2i", 0.2951, 0.0393, 0.1498], ["V", "2i", 0.2903, 0.6787, 0.4394], ["O", "2i", 0.0045, 0.7497, 0.9978], ["O", "2i", 0.0746, 0.8569, 0.3668], ["O", "2i", 0.1721, 0.4017, 0.3591], ["O", "2i", 0.3435, 0.7261, 0.6441], ["O", "2i", 0.4737, 0.2405, 0.6387], ["O", "2i", 0.4934, 0.248, 0.9929]], "relaxed_in": "r²SCAN", "starting_structure": "a measured one from the Crystallography Open Database"}, "values": {"electron_mass_mₑ": 16, "electron_masses_by_direction_mₑ": {"at 19° from [110]": 9.7, "at 19° from [1−10]": 14, "at 6° from the normal to the ab plane": "over 50"}, "electron_density_of_states_mass_mₑ": 15, "effective_density_of_conduction_states_at_300_K_per_cm3": 1.4e+21, "conduction_bottom_at": "zone-boundary point k = (0, 0.5, 0)", "distance_to_the_next_conduction_band_eV": 0.01, "hole_mass_mₑ": 3.0, "hole_masses_by_direction_mₑ": {"at 15° from [1−10]": 1.5, "at 15° from [110]": 3.1, "normal to the ab plane": "over 50"}, "hole_density_of_states_mass_mₑ": 5.8, "effective_density_of_valence_states_at_300_K_per_cm3": 3.5e+20, "valence_top_at": "zone-boundary point k = (0.5, 0, 0)", "distance_to_the_next_valence_band_eV": 0.02}, "ground_state": {"method": "r²SCAN", "program": "dft", "energy_above_hull_meV_per_atom": 0, "magnetic_order": "none"}, "notes_on_the_results": {"notes": ["Electrons, whose edge lies at the zone-boundary point k = (0, 0.5, 0): 9.70 mₑ at 19° from [110], 14.3 at 19° from [1−10] and 57 at 6° from the normal to the ab plane, with a harmonic mean of 15.7. Their density-of-states mass, with all bands and valleys, is 14.5 mₑ. At the edge's own wavevector, the next band lies 0.15 eV higher. Among the states within 0.1 eV of the edge, that vertical distance falls to about 0.01 eV.", "Holes, whose edge lies at the zone-boundary point k = (0.5, 0, 0): 1.49 mₑ at 15° from [1−10], 3.09 at 15° from [110] and 110 normal to the ab plane, with a harmonic mean of 2.99. Their density-of-states mass, with all bands and valleys, is 5.81 mₑ. At the edge's own wavevector, the next band lies 0.07 eV lower. Among the states within 0.1 eV of the edge, that vertical distance falls to about 0.02 eV."], "on_the_method": {"known_error": "We have no test on bands as narrow as its electrons', whose masses depend strongly on the functional, and whose real carriers often hop as small polarons, while in our tests the holes' masses of nine semiconductors were 13% off HSE06's."}}, "run_times": {"this_property": ["r²SCAN single point with band energies, 5 runs (20 atoms, 36 k-points): from 16 s (bands at 99 k-points) to 30 s (bands at 320 k-points) on 16 vCPUs (AMD EPYC), summing to 1.8 min.", "BoltzTraP2, band interpolation and Boltzmann transport (20 atoms, 8 bands, 631 irreducible k-points): 13 s on 4 vCPUs (Intel Xeon).", "Together these used 30 vCPU-minutes."]}}